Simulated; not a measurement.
{"material": "amorphous GeO₂ on Si", "family": "amorphous insulators on silicon, germanium and other cubic channels", "design": {"channel": "Si", "host": "Ge", "guest": null, "share": 0.5, "nitrogen": 0}, "what": "one periodic stack of amorphous GeO₂ and Si(001), with two interfaces", "formula": "Ge42O100Si88", "method": "A stack is periodic, with two abrupt interfaces on Si(001), and has no native oxide, interlayer, hydrogen or fixed charge. The insulator has just enough extra anions to take the electrons of the faces' cut bonds. The insulator was melted and quenched between the faces by the learned potential PET-MAD, with every mass set to 25 u, under restraints that keep the channel whole, its back bonds free of anions, the anions apart and the film unpolarised. Then r²SCAN relaxed it for up to about eight steps at one k-point, with the channel's inner planes held, and lined up the two sides by the potentials at their atoms. The insulator's edges are medians over 6 cells of the glass alone, which PET-MAD quenched and r²SCAN relaxed. They are from PBE0 with 1/ε∞ of exact exchange, in one snapshot of PET-MAD's zero-point and 300 K vibrations. The channel's edges are HSE06's at r²SCAN's lattice, with the valence edge raised as spin–orbit coupling raises r²SCAN's. The code is our DFT code, but for the channel's lattice and spin–orbit shift and the glass's ε∞, which are VASP's.", "check_against_measurements": {"summary": "This method failed its check, against internal photoemission from one group on 12 channels and photoemission from seven groups on silicon. Between channels, a change in the insulator's conduction edge over the channel's valence edge was 0.68 eV off (root mean square), where 0.5 was allowed and predicting no change gives 0.70. A change of insulator was 0.69 eV off for electrons, against 0.64, and 0.87 for holes, against 0.92. Without silica, both were about twice as far off as predicting no change. Against internal photoemission, the conduction edges of insulators other than silica lay 0.5 eV too low on silicon, on average, and 0.5 eV too high on germanium. Barriers for holes were 0.7 eV too high on average, and Al₂O₃'s and HfO₂'s on silicon 0.9 to 2.3 eV too high. Nine of the alloy channels weren't compared, SiGe among them. The channel's gap, which the barrier for electrons subtracts, is unchecked, as are the density, the permittivity and the bonds.", "properties": {}}, "caveats": ["The potential feels no long-range field, and it sets where the ions near the interface end up, and so the interface's dipole. Melting eight pairs again in r²SCAN moved their mean barriers by up to 0.7 eV, and the standard errors leave that out.", "A stack has a gap if r²SCAN gives it over 0.3 eV at its one k-point. The others are averaged in, and the mean is unsound if they are the majority.", "By our own rule, a cell is partly crystallised if its cations' strongest Bragg peak is over half a perfect crystal's. Glassy ones have 0.15 to 0.4 of it, and some lie between.", "The hybrid's gaps of these glasses can miss those of real films by about 2 eV either way. Silica's is 9.9 eV against a measured 8.9 (Afanas'ev and Stesmans, 2000)."], "this_stack": {"electron_barrier_ev": null, "hole_barrier_ev": null, "r2scan_gap_at_one_k_point_ev": 0.09}, "mean_of_all_stacks": {"electron_barrier_ev": null, "hole_barrier_ev": null, "percent_with_a_gap": 20.0}, "partly_crystallised": false, "strongest_bragg_peak_of_the_cations": 0.176, "mean_atom_of_the_channel_faces": {"bonds_to_insulator_anions": 2.188, "bonds_to_insulator_cations": 0.0, "bonds_along_the_face": 0.0, "share_with_under_four_bonds": 0.0}, "largest_force_left_ev_angstrom": 0.094, "quench_ps": 14.4, "structure_from_learned_potential": {"lattice_angstrom": [[10.88, 0.0, 0.0], [0.0, 10.88, 0.0], [0.0, 0.0, 32.983]], "sites_fractional": [["Si", 0.047, 0.043, 0.4161], ["Si", 0.2051, 0.2871, 0.4294], ["Si", 0.949, 0.5375, 0.429], ["Si", 0.1957, 0.7001, 0.4179], ["Si", 0.4676, 0.0246, 0.4133], ["Si", 0.8063, 0.2897, 0.4124], ["Si", 0.4623, 0.4296, 0.4203], ["Si", 0.7373, 0.7541, 0.4084], ["Si", 0.1771, 0.3213, 0.3621], ["Si", 0.3477, 0.1454, 0.3639], ["Si", 0.1236, 0.8703, 0.3755], ["Si", 0.3681, 0.6065, 0.3814], ["Si", 0.6264, 0.3649, 0.375], ["Si", 0.8911, 0.1289, 0.3726], ["Si", 0.6068, 0.8907, 0.373], ["Si", 0.8595, 0.6266, 0.37], ["Si", 0.003, 0.2485, 0.3284], ["Si", 0.2439, 0.9911, 0.3292], ["Si", 0.9962, 0.7511, 0.3315], ["Si", 0.2563, 0.4987, 0.3311], ["Si", 0.5028, 0.249, 0.3291], ["Si", 0.7506, 0.0032, 0.3324], ["Si", 0.4926, 0.7442, 0.3345], ["Si", 0.7415, 0.4947, 0.3305], ["Si", 0.125, 0.125, 0.2886], ["Si", 0.375, 0.375, 0.2886], ["Si", 0.125, 0.625, 0.2886], ["Si", 0.375, 0.875, 0.2886], ["Si", 0.625, 0.125, 0.2886], ["Si", 0.875, 0.375, 0.2886], ["Si", 0.625, 0.625, 0.2886], ["Si", 0.875, 0.875, 0.2886], ["Si", 0.0, 0.0, 0.2474], ["Si", 0.25, 0.25, 0.2474], ["Si", 0.0, 0.5, 0.2474], ["Si", 0.25, 0.75, 0.2474], ["Si", 0.5, 0.0, 0.2474], ["Si", 0.75, 0.25, 0.2474], ["Si", 0.5, 0.5, 0.2474], ["Si", 0.75, 0.75, 0.2474], ["Si", 0.125, 0.375, 0.2062], ["Si", 0.375, 0.125, 0.2062], ["Si", 0.125, 0.875, 0.2062], ["Si", 0.375, 0.625, 0.2062], ["Si", 0.625, 0.375, 0.2062], ["Si", 0.875, 0.125, 0.2062], ["Si", 0.625, 0.875, 0.2062], ["Si", 0.875, 0.625, 0.2062], ["Si", 0.0, 0.25, 0.1649], ["Si", 0.25, 0.0, 0.1649], ["Si", 0.0, 0.75, 0.1649], ["Si", 0.25, 0.5, 0.1649], ["Si", 0.5, 0.25, 0.1649], ["Si", 0.75, 0.0, 0.1649], ["Si", 0.5, 0.75, 0.1649], ["Si", 0.75, 0.5, 0.1649], ["Si", 0.125, 0.125, 0.1237], ["Si", 0.375, 0.375, 0.1237], ["Si", 0.125, 0.625, 0.1237], ["Si", 0.375, 0.875, 0.1237], ["Si", 0.625, 0.125, 0.1237], ["Si", 0.875, 0.375, 0.1237], ["Si", 0.625, 0.625, 0.1237], ["Si", 0.875, 0.875, 0.1237], ["Si", 0.9989, 0.0011, 0.0811], ["Si", 0.2524, 0.2478, 0.0826], ["Si", 0.0007, 0.4988, 0.0845], ["Si", 0.2555, 0.7456, 0.0819], ["Si", 0.4919, 0.0076, 0.0836], ["Si", 0.753, 0.2532, 0.0818], ["Si", 0.5024, 0.5026, 0.0807], ["Si", 0.7486, 0.752, 0.083], ["Si", 0.1298, 0.3769, 0.0445], ["Si", 0.3723, 0.1301, 0.0382], ["Si", 0.1268, 0.8712, 0.0426], ["Si", 0.3853, 0.6277, 0.037], ["Si", 0.6385, 0.3889, 0.0401], ["Si", 0.8795, 0.132, 0.0391], ["Si", 0.623, 0.8855, 0.0461], ["Si", 0.8851, 0.6326, 0.0461], ["Si", 0.9853, 0.2868, 0.0013], ["Si", 0.2641, 0.9745, 0.9998], ["Si", 0.0284, 0.7216, 0.0026], ["Si", 0.2336, 0.5131, 0.0019], ["Si", 0.5276, 0.2423, 0.0023], ["Si", 0.7237, 0.027, 0.0044], ["Si", 0.4921, 0.7879, 0.0002], ["Si", 0.7649, 0.4634, 0.983], ["O", 0.1638, 0.8517, 0.7657], ["Ge", 0.4472, 0.4891, 0.686], ["Ge", 0.875, 0.8901, 0.4768], ["O", 0.5179, 0.3611, 0.5513], ["O", 0.9705, 0.9871, 0.6575], ["Ge", 0.0212, 0.2838, 0.9033], ["Ge", 0.0376, 0.6127, 0.8456], ["Ge", 0.5759, 0.6034, 0.8506], ["O", 0.6474, 0.2281, 0.8882], ["O", 0.3541, 0.3243, 0.43], ["O", 0.0194, 0.4753, 0.8179], ["O", 0.5907, 0.5788, 0.6802], ["O", 0.3911, 0.0141, 0.6961], ["O", 0.3343, 0.4845, 0.5178], ["O", 0.2675, 0.4354, 0.9616], ["Ge", 0.1925, 0.9182, 0.9101], ["O", 0.3582, 0.6172, 0.6795], ["Ge", 0.4857, 0.771, 0.7909], ["Ge", 0.7283, 0.3643, 0.8939], ["O", 0.4907, 0.548, 0.8095], ["O", 0.5608, 0.118, 0.4379], ["O", 0.5578, 0.3256, 0.8105], ["Ge", 0.3646, 0.8256, 0.481], ["O", 0.833, 0.0323, 0.8822], ["Ge", 0.6022, 0.3168, 0.639], ["Ge", 0.6691, 0.8702, 0.9302], ["O", 0.994, 0.725, 0.8097], ["O", 0.3523, 0.7743, 0.8227], ["O", 0.691, 0.4358, 0.6173], ["Ge", 0.6839, 0.0802, 0.8695], ["O", 0.8332, 0.492, 0.6867], ["O", 0.3018, 0.8789, 0.5273], ["Ge", 0.249, 0.3934, 0.8526], ["O", 0.0268, 0.2536, 0.9557], ["O", 0.453, 0.3723, 0.6497], ["Ge", 0.3269, 0.1359, 0.8675], ["O", 0.4703, 0.1089, 0.8459], ["O", 0.4783, 0.6917, 0.7454], ["O", 0.662, 0.6701, 0.4405], ["O", 0.8946, 0.884, 0.5833], ["O", 0.7127, 0.3823, 0.9463], ["Ge", 0.1259, 0.4609, 0.7772], ["Ge", 0.4935, 0.4724, 0.514], ["Ge", 0.3255, 0.7054, 0.8693], ["O", 0.263, 0.9908, 0.8692], ["O", 0.4833, 0.3208, 0.9633], ["O", 0.9701, 0.7866, 0.7174], ["O", 0.7655, 0.6963, 0.6303], ["O", 0.4642, 0.6422, 0.8873], ["O", 0.4943, 0.9248, 0.7744], ["O", 0.1983, 0.1212, 0.6505], ["Ge", 0.0034, 0.9573, 0.5511], ["O", 0.8577, 0.8169, 0.4303], ["O", 0.1033, 0.5363, 0.5295], ["O", 0.2222, 0.7652, 0.4608], ["O", 0.1403, 0.991, 0.577], ["O", 0.0399, 0.0773, 0.7376], ["O", 0.8944, 0.4061, 0.9983], ["O", 0.4331, 0.4186, 0.7338], ["Ge", 0.6723, 0.1336, 0.4752], ["O", 0.149, 0.355, 0.4689], ["Ge", 0.8956, 0.7297, 0.5999], ["O", 0.0439, 0.8895, 0.8911], ["O", 0.3808, 0.4121, 0.884], ["Ge", 0.3006, 0.9863, 0.5657], ["O", 0.6879, 0.5043, 0.8707], ["O", 0.1561, 0.1422, 0.4307], ["O", 0.1939, 0.866, 0.678], ["O", 0.7502, 0.9976, 0.4883], ["Ge", 0.6032, 0.7108, 0.4889], ["O", 0.495, 0.1575, 0.7548], ["O", 0.903, 0.5582, 0.4761], ["O", 0.3851, 0.9442, 0.4441], ["O", 0.0923, 0.5888, 0.4248], ["O", 0.5677, 0.7756, 0.9577], ["O", 0.7943, 0.5992, 0.9645], ["Ge", 0.474, 0.7419, 0.691], ["Ge", 0.4009, 0.0286, 0.7484], ["O", 0.9547, 0.1025, 0.5331], ["O", 0.8825, 0.3349, 0.8836], ["O", 0.9752, 0.2069, 0.6054], ["Ge", 0.5121, 0.2043, 0.5597], ["O", 0.9514, 0.6027, 0.8902], ["O", 0.321, 0.189, 0.9186], ["O", 0.5391, 0.8601, 0.5053], ["O", 0.6124, 0.7433, 0.8253], ["O", 0.7539, 0.7842, 0.5082], ["O", 0.4431, 0.6868, 0.472], ["O", 0.9894, 0.2471, 0.68], ["Ge", 0.0001, 0.232, 0.7318], ["O", 0.1944, 0.609, 0.862], ["O", 0.1163, 0.5904, 0.7462], ["O", 0.1923, 0.9943, 0.9569], ["O", 0.064, 0.1416, 0.8848], ["O", 0.7678, 0.2502, 0.4591], ["O", 0.5948, 0.5912, 0.5263], ["O", 0.9176, 0.3908, 0.4193], ["Ge", 0.283, 0.9859, 0.6582], ["O", 0.5799, 0.1886, 0.6078], ["O", 0.1335, 0.3913, 0.8912], ["O", 0.9938, 0.8517, 0.5113], ["Ge", 0.0354, 0.8445, 0.6718], ["Ge", 0.7635, 0.378, 0.7173], ["O", 0.7642, 0.7717, 0.9028], ["Ge", 0.1234, 0.0037, 0.776], ["O", 0.6718, 0.2817, 0.6862], ["Ge", 0.1945, 0.4115, 0.5164], ["O", 0.8584, 0.2885, 0.7487], ["O", 0.2767, 0.7828, 0.9135], ["Ge", 0.0376, 0.1315, 0.647], ["O", 0.5961, 0.9735, 0.8981], ["Ge", 0.9447, 0.5194, 0.5261], ["Ge", 0.5509, 0.1689, 0.8036], ["O", 0.2504, 0.2388, 0.8367], ["Ge", 0.359, 0.3411, 0.9312], ["O", 0.2699, 0.0678, 0.7771], ["Ge", 0.6687, 0.9129, 0.5385], ["O", 0.3722, 0.1274, 0.5536], ["O", 0.5335, 0.4361, 0.4638], ["O", 0.3786, 0.882, 0.9917], ["O", 0.6831, 0.463, 0.7537], ["O", 0.2641, 0.4586, 0.8044], ["Ge", 0.0562, 0.7344, 0.7593], ["O", 0.623, 0.1311, 0.9901], ["O", 0.6879, 0.0922, 0.8165], ["O", 0.1566, 0.2882, 0.549], ["O", 0.8864, 0.6113, 0.5646], ["O", 0.9696, 0.0123, 0.4558], ["O", 0.9719, 0.7696, 0.9597], ["Ge", 0.8756, 0.6855, 0.9273], ["O", 0.1171, 0.3213, 0.7527], ["O", 0.9079, 0.3635, 0.5368], ["Ge", 0.0012, 0.2427, 0.555], ["O", 0.0114, 0.0138, 0.8138], ["O", 0.1308, 0.6178, 0.9906], ["O", 0.3605, 0.9449, 0.6135], ["O", 0.7647, 0.9485, 0.9648], ["Ge", 0.9823, 0.0172, 0.8651], ["Ge", 0.7276, 0.5549, 0.6514], ["O", 0.6113, 0.1439, 0.5234], ["O", 0.0183, 0.7305, 0.6346], ["Ge", 0.5364, 0.4395, 0.7735]]}, "structure_after_r2scan": {"lattice_angstrom": [[10.88, 0.0, 0.0], [0.0, 10.88, 0.0], [0.0, 0.0, 32.983]], "sites_fractional": [["Si", 0.0405, 0.045, 0.4143], ["Si", 0.1969, 0.2897, 0.4277], ["Si", 0.9445, 0.5409, 0.4268], ["Si", 0.192, 0.7021, 0.4162], ["Si", 0.4621, 0.0291, 0.4125], ["Si", 0.8031, 0.2923, 0.4102], ["Si", 0.4564, 0.4285, 0.4192], ["Si", 0.7304, 0.7556, 0.4064], ["Si", 0.1744, 0.323, 0.3608], ["Si", 0.346, 0.147, 0.3636], ["Si", 0.1208, 0.8724, 0.3751], ["Si", 0.3645, 0.6059, 0.3814], ["Si", 0.6226, 0.3666, 0.3746], ["Si", 0.8871, 0.1309, 0.3709], ["Si", 0.5997, 0.8935, 0.3727], ["Si", 0.8558, 0.6312, 0.3681], ["Si", 0.0021, 0.2492, 0.3275], ["Si", 0.2435, 0.991, 0.3291], ["Si", 0.9965, 0.7522, 0.3308], ["Si", 0.2547, 0.4989, 0.3305], ["Si", 0.5026, 0.2486, 0.3287], ["Si", 0.7483, 0.002, 0.3321], ["Si", 0.4904, 0.7432, 0.3341], ["Si", 0.7405, 0.4941, 0.33], ["Si", 0.125, 0.125, 0.2886], ["Si", 0.375, 0.375, 0.2886], ["Si", 0.125, 0.625, 0.2886], ["Si", 0.375, 0.875, 0.2886], ["Si", 0.625, 0.125, 0.2886], ["Si", 0.875, 0.375, 0.2886], ["Si", 0.625, 0.625, 0.2886], ["Si", 0.875, 0.875, 0.2886], ["Si", 0.0, 0.0, 0.2474], ["Si", 0.25, 0.25, 0.2474], ["Si", 0.0, 0.5, 0.2474], ["Si", 0.25, 0.75, 0.2474], ["Si", 0.5, 0.0, 0.2474], ["Si", 0.75, 0.25, 0.2474], ["Si", 0.5, 0.5, 0.2474], ["Si", 0.75, 0.75, 0.2474], ["Si", 0.125, 0.375, 0.2062], ["Si", 0.375, 0.125, 0.2062], ["Si", 0.125, 0.875, 0.2062], ["Si", 0.375, 0.625, 0.2062], ["Si", 0.625, 0.375, 0.2062], ["Si", 0.875, 0.125, 0.2062], ["Si", 0.625, 0.875, 0.2062], ["Si", 0.875, 0.625, 0.2062], ["Si", 0.0, 0.25, 0.1649], ["Si", 0.25, 0.0, 0.1649], ["Si", 0.0, 0.75, 0.1649], ["Si", 0.25, 0.5, 0.1649], ["Si", 0.5, 0.25, 0.1649], ["Si", 0.75, 0.0, 0.1649], ["Si", 0.5, 0.75, 0.1649], ["Si", 0.75, 0.5, 0.1649], ["Si", 0.125, 0.125, 0.1237], ["Si", 0.375, 0.375, 0.1237], ["Si", 0.125, 0.625, 0.1237], ["Si", 0.375, 0.875, 0.1237], ["Si", 0.625, 0.125, 0.1237], ["Si", 0.875, 0.375, 0.1237], ["Si", 0.625, 0.625, 0.1237], ["Si", 0.875, 0.875, 0.1237], ["Si", 0.9978, 0.0019, 0.0807], ["Si", 0.2518, 0.2487, 0.0825], ["Si", 0.0018, 0.4967, 0.0845], ["Si", 0.2539, 0.7468, 0.0814], ["Si", 0.4914, 0.0079, 0.0832], ["Si", 0.7521, 0.2536, 0.0814], ["Si", 0.5006, 0.504, 0.0803], ["Si", 0.7454, 0.7535, 0.0827], ["Si", 0.1308, 0.3776, 0.0437], ["Si", 0.3713, 0.1322, 0.0377], ["Si", 0.1256, 0.8728, 0.0416], ["Si", 0.3825, 0.6289, 0.036], ["Si", 0.6345, 0.3875, 0.0396], ["Si", 0.878, 0.1327, 0.0379], ["Si", 0.6215, 0.8863, 0.0449], ["Si", 0.8913, 0.639, 0.048], ["Si", 0.9815, 0.2922, 0.0015], ["Si", 0.2634, 0.9785, 0.9999], ["Si", 0.0287, 0.7218, 0.0012], ["Si", 0.2316, 0.5143, 0.0007], ["Si", 0.5254, 0.2424, 0.0014], ["Si", 0.7202, 0.0292, 0.0034], ["Si", 0.4871, 0.7906, 0.9999], ["Si", 0.759, 0.4589, 0.9831], ["O", 0.1508, 0.8703, 0.7635], ["Ge", 0.4327, 0.4762, 0.6861], ["Ge", 0.8661, 0.8947, 0.4749], ["O", 0.4772, 0.3642, 0.5501], ["O", 0.9555, 0.999, 0.6584], ["Ge", 0.0137, 0.2883, 0.9026], ["Ge", 0.0227, 0.6237, 0.8463], ["Ge", 0.5604, 0.5929, 0.8505], ["O", 0.642, 0.2282, 0.8847], ["O", 0.3468, 0.3251, 0.43], ["O", 0.0034, 0.4913, 0.8159], ["O", 0.5584, 0.5851, 0.6747], ["O", 0.3755, 0.0133, 0.6948], ["O", 0.3216, 0.4995, 0.5084], ["O", 0.2652, 0.4371, 0.9599], ["Ge", 0.1913, 0.9281, 0.9103], ["O", 0.3213, 0.5878, 0.6834], ["Ge", 0.4653, 0.7658, 0.7906], ["Ge", 0.7256, 0.3615, 0.893], ["O", 0.4835, 0.5179, 0.8113], ["O", 0.5579, 0.1205, 0.4371], ["O", 0.6049, 0.3132, 0.8002], ["Ge", 0.3595, 0.8282, 0.4785], ["O", 0.8302, 0.0351, 0.8827], ["Ge", 0.5912, 0.3212, 0.6361], ["Ge", 0.6605, 0.8713, 0.9302], ["O", 0.9829, 0.7415, 0.8112], ["O", 0.334, 0.7712, 0.8222], ["O", 0.6639, 0.4469, 0.6121], ["Ge", 0.6809, 0.0779, 0.869], ["O", 0.8128, 0.5168, 0.6782], ["O", 0.2989, 0.8699, 0.5267], ["Ge", 0.2411, 0.3952, 0.8521], ["O", 0.0166, 0.263, 0.9548], ["O", 0.4394, 0.3618, 0.6494], ["Ge", 0.3238, 0.1414, 0.8649], ["O", 0.4653, 0.1197, 0.8416], ["O", 0.4468, 0.6764, 0.7475], ["O", 0.661, 0.6649, 0.4382], ["O", 0.8827, 0.8961, 0.581], ["O", 0.7235, 0.3706, 0.9457], ["Ge", 0.1158, 0.4799, 0.7773], ["Ge", 0.4796, 0.475, 0.5114], ["Ge", 0.3118, 0.7092, 0.8702], ["O", 0.261, 0.996, 0.8679], ["O", 0.4847, 0.3221, 0.9615], ["O", 0.9526, 0.8004, 0.7191], ["O", 0.7323, 0.7098, 0.6223], ["O", 0.4492, 0.6391, 0.8861], ["O", 0.4779, 0.9154, 0.7718], ["O", 0.189, 0.12, 0.6478], ["Ge", 0.995, 0.965, 0.5485], ["O", 0.849, 0.8201, 0.4288], ["O", 0.095, 0.5446, 0.5272], ["O", 0.2162, 0.7681, 0.4592], ["O", 0.1336, 0.9909, 0.5742], ["O", 0.031, 0.1008, 0.7381], ["O", 0.8926, 0.4142, 0.9997], ["O", 0.4374, 0.4038, 0.7337], ["Ge", 0.6695, 0.1405, 0.4741], ["O", 0.1364, 0.3581, 0.4667], ["Ge", 0.8738, 0.7414, 0.5973], ["O", 0.0439, 0.8953, 0.8905], ["O", 0.3749, 0.4111, 0.8825], ["Ge", 0.2941, 0.9802, 0.564], ["O", 0.6757, 0.5034, 0.8732], ["O", 0.1498, 0.1437, 0.429], ["O", 0.1742, 0.8645, 0.6748], ["O", 0.7424, 0.0019, 0.4885], ["Ge", 0.5959, 0.7104, 0.4853], ["O", 0.4969, 0.1466, 0.7519], ["O", 0.896, 0.561, 0.4738], ["O", 0.3746, 0.9522, 0.4431], ["O", 0.0877, 0.5909, 0.4225], ["O", 0.5593, 0.7745, 0.9565], ["O", 0.7796, 0.597, 0.9648], ["Ge", 0.4108, 0.7277, 0.695], ["Ge", 0.391, 0.0272, 0.7469], ["O", 0.9544, 0.1111, 0.5295], ["O", 0.8773, 0.3321, 0.879], ["O", 0.9673, 0.2064, 0.6025], ["Ge", 0.5015, 0.2082, 0.557], ["O", 0.9332, 0.6025, 0.8895], ["O", 0.3207, 0.1912, 0.9162], ["O", 0.5318, 0.8622, 0.5005], ["O", 0.5935, 0.7297, 0.8226], ["O", 0.7436, 0.7861, 0.5061], ["O", 0.4392, 0.6917, 0.4659], ["O", 0.993, 0.2622, 0.6766], ["Ge", 0.998, 0.2552, 0.7287], ["O", 0.1757, 0.6218, 0.8645], ["O", 0.1108, 0.6124, 0.7475], ["O", 0.19, 0.0029, 0.957], ["O", 0.0615, 0.146, 0.8853], ["O", 0.7695, 0.2515, 0.457], ["O", 0.581, 0.5939, 0.5238], ["O", 0.9138, 0.3949, 0.4159], ["Ge", 0.269, 0.9831, 0.6567], ["O", 0.5731, 0.1937, 0.6047], ["O", 0.1233, 0.3971, 0.8892], ["O", 0.9836, 0.8561, 0.5098], ["Ge", 0.0131, 0.8533, 0.6721], ["Ge", 0.7581, 0.4024, 0.7114], ["O", 0.755, 0.7723, 0.9027], ["Ge", 0.1144, 0.0225, 0.7754], ["O", 0.6703, 0.2964, 0.6824], ["Ge", 0.1856, 0.4202, 0.5132], ["O", 0.858, 0.3205, 0.7431], ["O", 0.2757, 0.7929, 0.914], ["Ge", 0.0292, 0.1383, 0.6453], ["O", 0.5897, 0.9735, 0.8969], ["Ge", 0.9367, 0.5274, 0.5244], ["Ge", 0.5582, 0.1619, 0.7999], ["O", 0.2422, 0.243, 0.8345], ["Ge", 0.358, 0.342, 0.9305], ["O", 0.2643, 0.0793, 0.7752], ["Ge", 0.6566, 0.9121, 0.5359], ["O", 0.3711, 0.1165, 0.5499], ["O", 0.5297, 0.4322, 0.4627], ["O", 0.3769, 0.8868, 0.9893], ["O", 0.6764, 0.4909, 0.747], ["O", 0.2509, 0.4723, 0.806], ["Ge", 0.0422, 0.7523, 0.7608], ["O", 0.6192, 0.1314, 0.9878], ["O", 0.6835, 0.0728, 0.816], ["O", 0.1525, 0.2975, 0.547], ["O", 0.8786, 0.62, 0.563], ["O", 0.9599, 0.0156, 0.4535], ["O", 0.9642, 0.7671, 0.9591], ["Ge", 0.8625, 0.6841, 0.9283], ["O", 0.1138, 0.3455, 0.7495], ["O", 0.9019, 0.3715, 0.5364], ["Ge", 0.9974, 0.2505, 0.5528], ["O", 0.0042, 0.0264, 0.8137], ["O", 0.1278, 0.6166, 0.9877], ["O", 0.3488, 0.9405, 0.6127], ["O", 0.7592, 0.9507, 0.9632], ["Ge", 0.9792, 0.0225, 0.8655], ["Ge", 0.6956, 0.5703, 0.6452], ["O", 0.6126, 0.1692, 0.5218], ["O", 0.9845, 0.7384, 0.6361], ["Ge", 0.5455, 0.4349, 0.7712]]}, "definitions": "The barrier for holes is the channel's valence edge less the insulator's, and that for electrons is the insulator's conduction edge less the channel's. By our own rule, the glass's valence edge passes over one filled level for every 20 anions, which in oxides usually puts it 0.2 to 0.7 eV under the highest, and with nitrogen can put it further. Its conduction edge passes over up to as many empty levels that are spread over fewer than ten atoms.", "notes_on_the_results": {"why_null": "Most of this design's stacks have no gap, so charge can cross their interfaces and pin the line-up. The mean barriers are left null, as are those of each stack with no gap."}, "run_times": ["r²SCAN and HSE06 on the channel's crystal in our DFT code (8 atoms): 26 s on 16 vCPUs (Intel Xeon).", "melt, quench and vibrations of the glass with PET-MAD, 6 runs (114 atoms): 2,234 to 2,953 s each on 4 vCPUs (AMD EPYC).", "r²SCAN relaxation of the glass in our DFT code, 6 runs (114 atoms): 148 to 634 s each on 16 vCPUs (AMD EPYC, Intel Xeon).", "levels of the glass in our DFT code, once with HSE06 and twice with dielectric-dependent PBE0, 6 runs (114 atoms): 408 to 4,064 s each on 16 vCPUs (AMD EPYC, Intel Xeon).", "melt and quench of the insulator on the channel with PET-MAD, 10 runs (230 atoms): 633 to 1,561 s each on 16 vCPUs (AMD EPYC, Intel Xeon).", "r²SCAN relaxation of the stack in our DFT code, 10 runs (230 atoms): 151 to 324 s each on 16 vCPUs (AMD EPYC)."]}